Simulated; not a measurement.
{"formula": "C12H8O3S", "space_group": "P-1", "property": "orbital make-up of the electronic states", "method": {"name": "r²SCAN+rVV10, with Löwdin's projections of the states", "program": "our DFT code", "known_error": "In our tests on 61 crystals, our DFT code and VASP agreed within 0.05 eV on a centre and 1 point on a share nine times in ten, but another choice of orbitals often changes a share by 10 to 60% of itself, and typically moves a centre by 0.1 eV, or by 0.3 for an early metal's d and 0.7 for a metal's p."}, "notes": ["Our DFT code projects the states on free atoms' orbitals, made orthogonal by Löwdin's method, and our own script averages over energy, so counts and shares are approximate.", "A shell's centre is the mean energy of the middle 80% of its filled states, over all its element's atoms, and its marks are the means around their 10% and 90% points. Its count includes its share of the bonds, so a formally empty shell has one too.", "Energies are from the valence-band top, and states are counted down to −12 eV. A shell may have gaps between its marks, so its centre is a mean and needn't be a level. Weight in a distant band can pull a mark far out, and the centre too.", "The shares of the highest filled and the lowest empty state are means over any states that are degenerate with them. Those within 0.3 eV can differ, since a flatter band nearby can outweigh that state.", "The rest of the states lies in shells that aren't named, such as most elements' outer s, or in no orbital, as between the atoms.", "The remaining notes are on the crystal's structure and ground state.", "In a crystal of molecules, the gap in r²SCAN+rVV10 was typically 35 to 45% narrower than by G₀W₀ in our tests."], "caution": "Some of these results are doubtful; see the notes after them.", "structure": {"cell": {"a": 7.065, "b": 7.848, "c": 8.849, "alpha": 102.29, "beta": 97.36, "gamma": 94.03}, "sites": [["C", "2i", 0.1357, 0.3817, 0.2417], ["C", "2i", 0.1434, 0.2332, 0.305], ["C", "2i", 0.1758, 0.3731, 0.0917], ["C", "2i", 0.1912, 0.0779, 0.2187], ["C", "2i", 0.2241, 0.2164, 0.0034], ["C", "2i", 0.2331, 0.0692, 0.0677], ["C", "2i", 0.299, 0.9931, 0.7459], ["C", "2i", 0.3055, 0.8735, 0.8417], ["C", "2i", 0.3176, 0.9377, 0.5881], ["C", "2i", 0.3359, 0.7005, 0.7812], ["C", "2i", 0.3444, 0.7652, 0.5272], ["C", "2i", 0.3543, 0.647, 0.6252], ["H", "2i", 0.0938, 0.5021, 0.3077], ["H", "2i", 0.1083, 0.2389, 0.4218], ["H", "2i", 0.1714, 0.4878, 0.0418], ["H", "2i", 0.1936, 0.9592, 0.2627], ["H", "2i", 0.3124, 0.0327, 0.5155], ["H", "2i", 0.3448, 0.6104, 0.8584], ["H", "2i", 0.3604, 0.7234, 0.4049], ["H", "2i", 0.3755, 0.5112, 0.58], ["O", "2i", 0.1114, 0.2642, 0.7231], ["O", "2i", 0.2812, 0.9108, 0.9949], ["O", "2i", 0.4558, 0.3171, 0.8233], ["S", "2i", 0.2746, 0.2145, 0.815]], "relaxed_in": "r²SCAN+rVV10", "starting_structure": "a measured one from the Crystallography Open Database"}, "values": {"filled_shells": {"C 2p": {"electrons_per_atom": 2.8, "centre_eV": -4.78, "lower_mark_eV": -9.6, "upper_mark_eV": -0.9}, "H 1s": {"electrons_per_atom": 0.7, "centre_eV": -5.68, "lower_mark_eV": -9.8, "upper_mark_eV": -3.3}, "O 2p": {"electrons_per_atom": 4.6, "centre_eV": -4.0, "lower_mark_eV": -7.8, "upper_mark_eV": -1.4}, "S 3p": {"electrons_per_atom": 1.7, "centre_eV": -7.19, "lower_mark_eV": -10.2, "upper_mark_eV": -4.6}}, "shares_within_0.3_eV_of_the_valence_band_top_percent": {"C 2p": 76, "O 2p": 23, "the rest": 1}, "shares_within_0.3_eV_of_the_conduction_band_bottom_percent": {"C 2p": 81, "O 2p": 6, "S 3p": 5, "the rest": 8}, "shares_of_the_highest_filled_state_percent": {"C 2p": 75, "O 2p": 23, "the rest": 1}, "shares_of_the_lowest_empty_state_percent": {"C 2p": 81, "O 2p": 6, "S 3p": 5, "the rest": 8}}, "ground_state": {"method": "r²SCAN+rVV10", "program": "our DFT code", "energy_above_hull_meV_per_atom": 269, "magnetic_order": "none"}, "notes_on_the_results": {"notes": ["What a shell has below the lowest energy that is counted, as in the 2s bands of N, O and F, is left out, so its count can be short. That limit may run through a band here, so the marks and centres of S 3p may depend on it."]}, "run_times": {"this_property": ["Our DFT code, r²SCAN+rVV10 single point with density of states (48 atoms, 48 k-points, 448-point k-mesh for the density of states): 1.8 min on 16 vCPUs (AMD EPYC)."]}}